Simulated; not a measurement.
{"series": "Films of Pt3Ag (space group Pm-3m) with diffuse faces", "what_changes": "the face and the current's direction", "about": "These values are gathered from the members' own records, and the series may have further members that aren't given here. A pair of members is compared in the methods that have both. The methods disagree on it if two put it in opposite orders, each by more than any stated margin, and it's otherwise too close to tell if one is within that margin. Signs are counted likewise. A percentage is null where the mean size is within the margin. Agreement between methods doesn't show that they're right.", "quantities": [{"quantity": "the resistivity at 10 nm and 295 K, in µΩ cm", "methods_and_checks": ["Plane-wave PAW DFT, on perfect crystals, each at its functional's own 0 K lattice. Each film or square line is a flawless single crystal at 295 K, with the bulk's bands, and with walls that are assumed to scatter every electron diffusely. Grain boundaries, liners, surface states and confinement are left out, so the narrowest widths only show that model's limit. It's solved in the relaxation-time approximation, in which each state takes the transport time of the nearest patch of the Fermi surface in the bulk's full Boltzmann solution for scattering by phonons. A mean is over 192 evenly spread orientations, as for long grains in series. This model passed its lab check on elemental metals' films. With diffuse faces the main method differed from 16 measured rises in resistivity of thin single-crystal films, of 6 elemental metals and nearly all from one laboratory, by 39% on average (12 too low), where our limit for passing is 50%, and gave about half of the one magnet's. It differed from 12 less certain values by a factor of 1.5 on average. An earlier study of this model missed a stricter limit on more films. Lines are unchecked. No compound has a firm check. The indices count a conventional cell whose a, b and c are 3.97, 3.97 and 3.97 Å."], "members": [{"member": "(001), with the current along [100]", "r²SCAN": 12.9, "PBEsol": 11.2, "RPBE": 13.8, "r²SCAN with spin–orbit coupling": 17.5}, {"member": "(001), with the current at right angles to [100]", "r²SCAN": 12.9, "PBEsol": 11.2, "RPBE": 13.8, "r²SCAN with spin–orbit coupling": 17.5}, {"member": "(110), with the current along [001]", "r²SCAN": 14.3, "PBEsol": 12.5, "RPBE": 15.1, "r²SCAN with spin–orbit coupling": 18.7}, {"member": "(110), with the current at right angles to [001]", "r²SCAN": 12.5, "PBEsol": 10.6, "RPBE": 13.3, "r²SCAN with spin–orbit coupling": 17.2}, {"member": "(111), with the current along [10-1]", "r²SCAN": 11.9, "PBEsol": 10.2, "RPBE": 12.7, "r²SCAN with spin–orbit coupling": 16.8}, {"member": "(111), with the current at right angles to [10-1]", "r²SCAN": 11.9, "PBEsol": 10.2, "RPBE": 12.7, "r²SCAN with spin–orbit coupling": 16.8}], "agreement": {"margin": 0.1, "all methods": {"on_each_member's_sign": {"agree": 6, "disagree": 0}, "on_each_pair's_order": {"agree": 13, "disagree": 0, "too_close_to_tell": 2}}, "PBEsol against r²SCAN": {"on_each_member's_sign": {"agree": 6, "disagree": 0}, "on_each_pair's_order": {"agree": 13, "disagree": 0, "too_close_to_tell": 2}, "mean_difference": -1.75, "mean_absolute_difference_as_percent_of_the_mean_size": 13.7, "mean_absolute_difference_in_changes_between_members_as_percent_of_their_mean_size": 8.4}, "RPBE against r²SCAN": {"on_each_member's_sign": {"agree": 6, "disagree": 0}, "on_each_pair's_order": {"agree": 13, "disagree": 0, "too_close_to_tell": 2}, "mean_difference": 0.833, "mean_absolute_difference_as_percent_of_the_mean_size": 6.5, "mean_absolute_difference_in_changes_between_members_as_percent_of_their_mean_size": 5.2}, "r²SCAN with spin–orbit coupling against r²SCAN": {"on_each_member's_sign": {"agree": 6, "disagree": 0}, "on_each_pair's_order": {"agree": 13, "disagree": 0, "too_close_to_tell": 2}, "mean_difference": 4.68, "mean_absolute_difference_as_percent_of_the_mean_size": 36.8, "mean_absolute_difference_in_changes_between_members_as_percent_of_their_mean_size": 22.7}}}]}